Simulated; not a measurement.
{"formula": "Ca6Ag2S", "space_group": "P2_1/c", "property": "orbital make-up of the electronic states", "method": {"name": "r²SCAN, with Löwdin's projections of the states", "program": "our DFT code", "known_error": "In our tests on 61 crystals, our DFT code and VASP agreed within 0.05 eV on a centre and 1 point on a share nine times in ten, but another choice of orbitals often changes a share by 10 to 60% of itself, and typically moves a centre by 0.1 eV, or by 0.3 for an early metal's d and 0.7 for a metal's p."}, "notes": ["Our DFT code projects the states on free atoms' orbitals, made orthogonal by Löwdin's method, and our own script averages over energy, so counts and shares are approximate.", "A shell's centre is the mean energy of the middle 80% of its filled states, over all its element's atoms, and its marks are the means around their 10% and 90% points. Its count includes its share of the bonds, so a formally empty shell has one too.", "Energies are from the Fermi level, and states are counted down to −12 eV, or −17 for S 3p. A shell may have gaps between its marks, so its centre is a mean and needn't be a level. Weight in a distant band can pull a mark far out, and the centre too.", "Densities of states are of both spins, and are converged to about 5%, except beside narrow peaks and in dips. Those at the Fermi level are averaged over about 0.1 eV, so beside a steep edge they take in its tail.", "The empty d shell of Ca is projected on for the shares, and not for the counts.", "The d shell of Ca is wide enough to take in part of the neighbours' states, so its weight at the Fermi level can be too high."], "caution": "Some of these results are doubtful; see the notes after them.", "structure": {"cell": {"a": 6.975, "b": 7.918, "c": 12.295, "beta": 123.35}, "sites": [["Ca", "4e", 0.1155, 0.0375, 0.2527], ["Ca", "4e", 0.2257, 0.6849, 0.064], ["Ca", "4e", 0.3905, 0.1803, 0.0614], ["Ag", "4e", 0.3007, 0.1087, 0.7555], ["S", "2a", 0, 0, 0]], "relaxed_in": "r²SCAN", "starting_structure": "a calculated one from the Alexandria database"}, "values": {"filled_shells": {"Ag 4d": {"electrons_per_atom": 9.9, "centre_eV": -5.06, "lower_mark_eV": -5.2, "upper_mark_eV": -4.9}, "S 3p": {"electrons_per_atom": 5.5, "centre_eV": -4.54, "lower_mark_eV": -5.1, "upper_mark_eV": -3.1}}, "states_at_the_fermi_level_per_eV_per_atom": 0.7, "mean_states_per_eV_per_atom_in_ranges_from_the_fermi_level": {"−1.5 to 0 eV": 0.48, "−0.3 to 0 eV": 0.53, "0 to 0.3 eV": 0.81, "0 to 1.5 eV": 0.91}, "shares_at_the_fermi_level_percent": {"Ca 3d": 58, "S 3p": 1, "Ag 4d": 1, "the rest": 40}, "states_at_the_fermi_level_per_eV_per_atom_of_its_element": {"Ca 3d": 0.6, "Ag 4d": 0.024, "S 3p": 0.065}}, "ground_state": {"method": "r²SCAN", "program": "our DFT code", "energy_above_hull_meV_per_atom": 72, "magnetic_order": "none"}, "notes_on_the_results": {"notes": ["Within 1.5 eV of the Fermi level the density of states, per eV and atom and averaged over about 0.1 eV, is highest (1.02) at +0.60 eV. Within 1.5 eV of the Fermi level it is lowest (0.28) at the lower end of that range.", "The rest of the states lies in shells that aren't named, such as most elements' outer s, or in no orbital, as between the atoms. At the Fermi level it is so large that the named shells are a poor description. Most metals' empty p shells aren't projected on, so their neighbours' counts and shares take in part of that weight."]}, "run_times": {"this_property": ["Our DFT code, r²SCAN single point with density of states, 2 runs (18 atoms, 100 k-points, 630-point k-mesh for the density of states): 2.4 to 2.5 min each on 16 vCPUs (Intel Xeon).", "Of these, the runs added for the analysis of the shells (methods run: r²SCAN) used 38 vCPU-minutes.", "Of these, the runs added for the analysis of the Fermi level (methods run: r²SCAN) used 39 vCPU-minutes.", "A calculation may also rest on runs that weren't added for it."]}}